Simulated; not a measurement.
{"formula": "Sr4ZnIn2", "space_group": "R-3m", "property": "magnetic ground state among collinear orders", "method": {"name": "r²SCAN", "program": "dft", "known_error": "On metals with no moment on V to Ni or in an f shell in our tests, it told rightly whether a magnet has a net moment or is an antiferromagnet in 4 of 7, gave moments to 7 of 18 that have no magnetic order, and made weak magnets' moments several times too large. Its competing phases and elements may have used any of our builds. Put on one zero, their energies agreed within 0.13 meV per atom in nine of ten, but about one magnetic run in fifty ended in another state."}, "notes": ["The moments are spins alone, and a site's is that within a sphere whose radius is about 0.4 of its atom's shortest bond.", "A label such as Sr1 counts that element's sites, in the structure's order."], "caution": "Some of these results are doubtful; see the notes after them.", "values": {"magnetic_order": "ferromagnetic", "kind_of_order_is_decided_in_this_method": false, "net_moment_μB_per_formula_unit": 1.38, "magnetisation_T": 0.062, "site_moments_μB": {"Sr1": 0.06, "Sr2": 0.04, "Zn": -0.07, "In": 0.27}, "spin_polarisation_at_fermi_level_percent": -22, "list_of_orders": [{"order": "spins opposed in 2/3 of the In–In pairs at 5.68 Å and 1/3 at 5.71 Å", "energy_meV_per_magnetic_atom": -1.1}, {"order": "parallel spins", "energy_meV_per_magnetic_atom": 0}, {"order": "spins opposed in 2/3 of the In–In pairs at 5.68 Å and 2/3 at 5.71 Å (0.2 μB on In)", "energy_meV_per_magnetic_atom": 5.7}, {"order": "no moments", "energy_meV_per_magnetic_atom": 12.4}]}, "structure": {"cell": {"a": 5.685, "c": 27.97}, "sites": [["Sr", "6c", 0, 0, 0.1229], ["Sr", "6c", 0, 0, 0.3729], ["Zn", "3a", 0, 0, 0], ["In", "6c", 0, 0, 0.25]], "relaxed_in": "r²SCAN", "starting_structure": "a calculated one from the Alexandria database"}, "ground_state": {"method": "r²SCAN", "program": "dft", "energy_above_hull_meV_per_atom": 65}, "notes_on_the_results": {"notes": ["By their coarse meshes of k-points, the list's energies can be several meV off.", "The polarisation is averaged over about 0.1 eV, and is negative since it favours the minority spin.", "The magnetic order is undecided, since the lowest states are too close to rank with confidence. One of them has opposed spins and no net moment, and the values are for another. DFT often gives a metal weak moments that the real one lacks, so this one's may not be real.", "This is the lowest state found from nine collinear starts. The list's distances and energies, per In, are from rougher runs with fewer k-points, on the structure relaxed from parallel spins. With the two compared states relaxed and with the full k-points, the best other state lies 1.2 meV per In higher."]}}